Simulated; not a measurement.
{"formula": "Ba6Si2Sb", "space_group": "Immm", "property": "plasma frequency and Fermi velocity", "method": {"name": "r²SCAN", "program": "The DFT code and BoltzTraP2 26.3.1", "known_error": "In our tests on 28 metals, its plasma frequencies missed the measured ones by 13% in the median and were mostly too high, most of all in the magnets Fe and FeSn, at 1.7 and 2.6 times the measured."}, "notes": ["BoltzTraP2 interpolated the bands from 222 irreducible k-points. The sums over the Fermi surface are at 300 K, without spin–orbit coupling, averaged over magnetic domains. The plasma frequency is Drude's, unscreened. All electrons are taken to have one mean free path λ, which isn't calculated. Correlations that make electrons heavier are left out.", "These are the figures of the magnetic order that is given, and can change much with that order."], "caution": "The crystal's structure or ground state is in some doubt; see the notes after the results.", "structure": {"cell": {"a": 10.869, "b": 11.484, "c": 11.855}, "sites": [["Ba", "8l", 0, 0.2903, 0.2244], ["Ba", "8m", 0.2021, 0, 0.1788], ["Ba", "8n", 0.2829, 0.3169, 0], ["Si", "4g", 0, 0.1093, 0], ["Si", "4i", 0, 0, 0.3965], ["Sb", "2b", 0, 0.5, 0.5], ["Sb", "2d", 0.5, 0, 0.5]], "relaxed_in": "r²SCAN", "starting_structure": "a calculated one from the Alexandria database"}, "values": {"plasma_frequency_eV": 1.05, "rms_fermi_velocity_1e5_m_per_s": 2.24, "resistivity_times_mean_free_path_1e-16_ohm_m2": 112, "lowest_plasma_frequency_eV": 0.88, "highest_plasma_frequency_eV": 1.31, "resistivity_times_mean_free_path_along_best_axis_1e-16_ohm_m2": 72.1, "resistivity_times_mean_free_path_along_worst_axis_1e-16_ohm_m2": 162, "spin_polarisation_of_current_percent": 9}, "ground_state": {"method": "r²SCAN", "program": "dft", "energy_above_hull_meV_per_atom": 59, "magnetic_order": "ferromagnetic", "kind_of_order_is_decided_in_this_method": false}, "notes_on_the_results": {"notes": ["The plasma frequency is 1.31 eV along a, 0.89 along c and 0.88 along b, with a root mean square of 1.05.", "The resistivity times λ is 72.1 × 10⁻¹⁶ Ω m² along a, 147 along b and 162 along c, with a harmonic mean of 112.", "The mean plasma frequency is 0.77 eV for the majority spin and 0.71 eV for the minority spin, which add in squares. In these sums the two spins have 0.16 and 0.18 states per eV and atom, with root-mean-square velocities of 2.41 and 2.08 × 10⁵ m/s. With one relaxation time, the current's spin polarisation is 9%, in favour of the majority spin.", "The remaining notes are on the crystal's structure and ground state.", "The magnetic order is undecided, since a rougher run with opposed spins, which are slight within the atomic spheres, ended near or below parallel spins and wasn't followed up. DFT often gives a metal weak moments that the real one lacks, so this one's may not be real.", "In its magnetic order, a distortion shifts atoms by up to 0.03 Å, which is averaged out in the structure that is given."]}, "run_times": {"this_property": ["r²SCAN single point with band energies, 5 runs (18 atoms, 5×5×5 k-mesh, spin-polarised): from 1.8 min (bands at 32 k-points) to 3.5 min (bands at 320 k-points) on 16 vCPUs, summing to 12 min.", "BoltzTraP2, band interpolation and Boltzmann transport, 3 runs (18 atoms): from 4 s (14 bands, 32 irreducible k-points) to 5 s (15 bands, 222 irreducible k-points) on 4 vCPUs (AMD EPYC), summing to 13 s.", "Together these used 3.3 vCPU-hours."]}}